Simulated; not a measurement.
{"formula": "HgCrF6", "space_group": "P-1", "property": "magnetic ground state among collinear orders", "method": {"name": "r²SCAN+U (U = 1 eV on Cr)", "program": "dft", "known_error": "On oxides and halides with a U in our tests, it told rightly whether a magnet has a net moment or is an antiferromagnet in 158 of 184, missed measured ordered moments by 0.3 μB on average, and gave an order to 10 of 11 that really have none. Its competing phases and elements may have used any of our builds. Put on one zero, their energies agreed within 0.13 meV per atom in nine of ten, but about one magnetic run in fifty ended in another state."}, "notes": ["The moments are spins alone, and a site's is that within a sphere whose radius is about 0.4 of its atom's shortest bond.", "The values with spin–orbit coupling rest on a further run, with no atom moved and the spins started along c. All the others leave it out.", "In our tests on five chlorides and bromides, the gap in r²SCAN with a U was up to 1.5 eV too narrow. We have tested no fluoride, whose gap may be several eV too narrow.", "With a U, an order of the d orbitals can distort a crystal far more than it really does."], "caution": "Some of these results are doubtful; see the notes after them.", "values": {"magnetic_order": "ferromagnetic", "kind_of_order_is_decided_in_this_method": true, "net_moment_μB_per_formula_unit": 2.0, "magnetisation_T": 0.21, "site_moments_μB": {"Cr": 1.63}, "with_spin_orbit": {"sizes_of_spin_moments_μB": {"Cr": 1.63}, "net_spin_moment_μB_per_formula_unit": 2.0}, "without_it_on_the_same_k_points": {"sizes_of_spin_moments_μB": {"Cr": 1.63}, "net_spin_moment_μB_per_formula_unit": 2.0}, "list_of_orders": [{"order": "parallel spins", "energy_meV_per_magnetic_atom": 0}, {"order": "spins opposed in half of the Cr–Cr pairs at 5.07 Å, half at 5.60 Å and none at 5.71 Å", "energy_meV_per_magnetic_atom": 0.5}, {"order": "spins opposed in all of the Cr–Cr pairs at 5.07 Å, none at 5.60 Å and all at 5.71 Å", "energy_meV_per_magnetic_atom": 1.0}, {"order": "spins opposed in 1/4 of the Cr–Cr pairs at 5.07 Å, 3/4 at 5.60 Å and half at 5.71 Å", "energy_meV_per_magnetic_atom": 1.0}]}, "structure": {"cell": {"a": 5.074, "b": 5.075, "c": 5.599, "alpha": 92.51, "beta": 115.59, "gamma": 118.21}, "sites": [["Hg", "1a", 0, 0, 0], ["Cr", "1g", 0, 0.5, 0.5], ["F", "2i", 0.1583, 0.2928, 0.7132], ["F", "2i", 0.1578, 0.434, 0.2692], ["F", "2i", 0.4157, 0.8649, 0.7191]], "relaxed_in": "r²SCAN+U (U = 1 eV on Cr)", "starting_structure": "a measured one from the Crystallography Open Database"}, "ground_state": {"method": "r²SCAN+U", "program": "dft", "energy_above_hull_meV_per_atom": 0}, "notes_on_the_results": {"notes": ["By their coarse meshes of k-points, the list's energies can be several meV off.", "The crystal's relaxation began in space group R-3 with 8 atoms in the primitive cell, and didn't keep that symmetry.", "This is the lowest state found from ten collinear starts. The list's distances and energies, per Cr, are from rougher runs with fewer k-points, on the structure relaxed from parallel spins. With the full k-points, and relaxed only where that promised a gain, the best other state lies 0.5 meV per Cr higher. The list leaves out further states.", "The electrons with a U may settle in several states, and this is the lowest that a search found in this cell. The orbitals with a U have less symmetry than the starting structure, and the atoms were free to follow. A run that starts from free atoms' orbitals, with high parallel spins, ends instead in a metal. Before DFT's relaxation, which may have begun from a structure that a learned potential had relaxed, that lies 15 meV per atom above the lowest state that a search of the orbitals finds."]}}